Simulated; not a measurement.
{"property": "core-level binding energies and their shifts (XPS)", "surface": "α-cristobalite SiO₂(101) with 4.9 single silanols per nm²", "species": "What this step leaves on the surface.", "step": "Co-reactant's ligand exchange, on α-cristobalite SiO₂(101) with 4.9 single silanols per nm²: first HfCp₂Cl₂ binds at O–H and loses Cl as HCl; and in this step H₂O replaces the grafted group's Cl with OH, releasing HCl", "equation": "O–Hf(C₅H₅)₂Cl* + H₂O → O–Hf(C₅H₅)₂(OH)* + HCl", "notation": "A star marks what is bound to the surface. The atoms before a grafted atom count the surface's hydrogens that its ligands have taken, and it may be bonded to more. Cp is cyclopentadienyl.", "molecules": ["HfCp₂Cl₂, dichlorobis(cyclopentadienyl)hafnium", "H₂O, water", "HCl, hydrogen chloride"], "structure_from": "r²SCAN+rVV10 in our DFT code relaxed it, after a search with a learned potential. Nothing here shows that the step occurs, and the product may have lower forms.", "series": ["Core levels after a step on α-cristobalite SiO₂(101) with 4.9 single silanols per nm²: first M(C₅H₅)₂Cl₂ binds at O–H and loses Cl as HCl; and in this step H₂O replaces the grafted group's Cl with OH, releasing HCl, changing the central atom M", "Core levels after a step on α-cristobalite SiO₂(101) with 4.9 single silanols per nm²: first Hf(C₅H₅)₂L₂ binds at O–H and loses L as HL; and in this step H₂O replaces the grafted group's L with OH, releasing HL, changing the ligand L", "Core levels after a step on α-cristobalite SiO₂(101) with 4.9 single silanols per nm²: first a precursor of Hf binds at O–H and loses Cl as HCl; and in this step H₂O replaces the grafted group's Cl with OH, releasing HCl, changing the rest of the precursor"], "slab": "The slab was cut from the bulk crystal, with two sheets of tetrahedra. Its lowest layers are held at the bulk's places, and their cut bonds are capped with H. Its top was annealed with the learned potential PET-MAD-S 1.6, and r²SCAN+rVV10 then chose among several forms. Here its cell has 65 O, 32 Si, 26 H, Hf and 10 C in all, on 1.63 nm², which makes 0.61 of the added species per nm².", "definition": "A binding energy is the energy that takes one electron out of that atom's core shell, with the other electrons relaxed and the nuclei held, as in the main line of an X-ray photoelectron spectrum (XPS). It counts from the clean face's vacuum level, with the substrate's own lines held where they are on the clean face, as spectra are aligned in practice. A measured spectrum counts from the sample's Fermi level, and so lies several eV lower, so it's the distances between the lines here, the substrate's included, that compare with one. A shift is this line less the other, so that a positive one is a higher binding energy. Its initial-state part is the change in the depth of the shell's Kohn–Sham level without a hole, and its final-state part is the rest, which is negative where the hole is better screened. Satellites, multiplets and vibrations are left out.", "method": "Plane-wave PAW DFT in VASP 6.6.1, in r²SCAN, HSE06 and PBEsol, all on that one structure, with a cutoff of 450 eV, real-space projectors, Gaussian smearing of 0.05 eV, the Γ point, and the Coulomb kernel cut off across the vacuum. The PAW files are O, Si_GW, H, Hf_sv_GW and C. Each energy is the difference of two self-consistent total energies, with and without the hole (ΔSCF). The hole is spherical and has no spin, and the rest of the core is frozen. The runs have no spin. The electron leaves the slab. Our own classical correction turns the thin slab, with a hole in every cell, into a thick solid with one hole. It treats the hole as a charge in a layered dielectric (after Komsa and Pasquarello, Phys. Rev. Lett. 110, 095505, 2013), whose permittivity is the slab's own answer to a field in r²SCAN. With a hole the bands' fillings are held, with few or no empty bands, so VASP's warnings of too few bands and of their order are expected. The energy is minimised until a step gains under 3 meV, or for at most 16 steps (twice, if those still gain over 30), in PBEsol from the ground state's orbitals, and then in each other functional from the last one's. That aims at the state which grows out of the ground state, though where the hole pulls an empty level down, electrons can drift into it. Charges are Bader's, from critic2, and count the hole's own. They're only a rough guide to a shift, since a hole makes its atom's basin swell, and the border between two atoms of one element moves easily. So a species' gain of Bader electrons overstates what the hole draws from the slab, most of all where its atom is bonded to the surface. A bond here is a distance within about 0.4 Å of the sum of two covalent radii.", "scale": "The calculation gives only differences, so each functional is made to match one measured line of each element, which no shift depends on: Hf 4f7/2 at 14.2 eV from the Fermi level in hafnium (as given by the X-Ray Data Booklet), with HSE06 made to match r²SCAN on HfCl4 gas instead; O 1s at 539.9 eV in H2O gas (as given by Ozaki et al., 2016); C 1s at 290.84 eV in CH4 gas (as given by Wang and Chong, 2025); Si 2p3/2 at 107.1 eV in SiH4 gas (our estimate from the 107.3 eV that Ozaki et al., 2016 give for Si 2p, which we take for the doublet's centre). ", "known_errors": "Our lab check was on OH, water and small molecules on oxides, half of them on TiO₂. r²SCAN missed 14 measured shifts between two lines of one element in one sample by 0.30 eV on average, or 11% of their mean size (HSE06 by 0.31 eV and PBEsol by 0.29 eV), and by 1.1 at most, and had the right sign in 14 of the 14 of 0.2 eV or more. It missed 4 distances between lines of unlike elements by 0.34 eV on average, or 0.16% (HSE06 by 0.26 eV and PBEsol by 0.53 eV), and by 0.5 at most. That met our own marks. It had no case like this one, with such a species on this sort of substrate, so these values' errors may be larger. A transition metal's own line in a compound is less sure: r²SCAN missed 6 measured shifts of Ti, Cr, Fe and Co between gases by 0.45 eV on average, or 18% (HSE06 by 0.30 eV). The scale of Hf is set in a metallic crystal, and carries over to other materials less well. On such scales r²SCAN's binding energies of gases were off from measurements by -0.1 to +0.1 eV for Sn, -1.2 to -0.3 eV for Ti, -1.1 to -0.3 eV for Cr, +0.3 to +0.4 eV for Fe and +0.2 to +0.9 eV for Co (at most 0.3%), and no other element was tested. A distance between such a line and another element's has that error too, and shifts between like compounds should be surer. On the molecules by which we chose the PAW files, r²SCAN's shifts differed on average from those of all-electron PySCF, whose whole core relaxes, by 0.04 eV for Hf (2%; 3 molecules; 0.25 eV in the final-state part alone), 0.03 eV for O (2%; 8 molecules; 0.05 eV in the final-state part alone), 0.05 eV for C (1%; 10 molecules; 0.03 eV in the final-state part alone) and 0.18 eV for Si (7%; 6 molecules; 0.11 eV in the final-state part alone). In tests on a few insulators and semiconductors, a line moved by 0.03 eV on average and 0.16 at most with the holes twice as far apart, at the same coverage (21 holes, in PBEsol); by 0.03 eV on average and 0.10 at most with a thicker slab (9 holes, in PBEsol); by 0.01 eV on average and 0.08 at most with a finer k-mesh (15 holes, in PBEsol); by 0.03 eV on average and 0.13 at most with a cutoff of 600 eV and exact projectors (9 holes, in r²SCAN). Between our thin slabs of one compound, the distance of the substrate's own lines from each other varies by up to about 0.4 eV (0.7 in SrTiO₃). No shift of a surface species from a free molecule was checked against measurements, and such a one also has the error of the face's vacuum level. The lines are for this coverage, and include the field of the species in the other cells. In three PBEsol tests outside metals, a quarter of the coverage moved a line by 0.14 to 0.37 eV, or 14 to 27% of the species' change to the vacuum level. A line also depends on its structure: bonds 0.02 Å shorter moved one molecule's Hf 4f by 0.22 eV.", "substrate": {"about": "Its own lines are of a hole on one atom near the clean slab's middle, which is only 4 Å under its outermost atoms, moved by their initial-state shifts to the mean of that element's atoms there.", "binding_energy_eV": {"Si 2p3/2": {"r²SCAN": 108.64, "HSE06": 108.69, "PBEsol": 108.4}, "O 1s": {"r²SCAN": 537.97, "HSE06": 537.95, "PBEsol": 537.94}}, "electronic_permittivity_in_the_slab's_middle_in_r²SCAN": 2.2, "change_of_the_vacuum_level_from_the_clean_face's_in_r²SCAN_eV": -0.82}, "lines": [{"line": "Hf 4f7/2", "atom": "Hf1", "which_is": "Hf in C10H11HfO, bonded to O and 10 C, and to O of the surface", "atoms_like_it_with_itself": 1, "bond_lengths_ang": {"O": [2.0], "C": "2.51 to 2.54", "surface O": [1.97]}, "height_over_the_clean_face's_outermost_heavy_atom_ang": 1.7, "binding_energy_eV": {"r²SCAN": 21.97, "HSE06": 21.87, "PBEsol": 21.68}, "shifts": [{"from": "free HfCp2Cl2's Hf bonded to 2 Cl and 10 C", "eV": {"r²SCAN": -0.24, "HSE06": -0.21, "PBEsol": -0.27}, "initial-state_part_in_r²SCAN_eV": 0.14, "final-state_part_in_r²SCAN_eV": -0.38}], "in_r²SCAN": {"bader_charge_without_and_with_the_hole_e": [2.35, 2.31], "species'_gain_of_bader_electrons_with_the_hole": 0.2, "correction_for_the_hole's_images_already_included_eV": 2.25}}, {"line": "O 1s", "atom": "O2", "which_is": "O in C10H11HfO, bonded to H and Hf", "atoms_like_it_with_itself": 1, "bond_lengths_ang": {"H": [0.97], "Hf": [2.0]}, "hydrogen_bonds": ["accepted from O, 1.74 Å from the H", "donated to O, 2.17 Å from the H"], "height_over_the_clean_face's_outermost_heavy_atom_ang": 1.5, "binding_energy_eV": {"r²SCAN": 536.86, "HSE06": 536.82, "PBEsol": 536.92}, "shifts": [{"from": "the substrate's own line", "eV": {"r²SCAN": -1.11, "HSE06": -1.13, "PBEsol": -1.02}, "initial-state_part_in_r²SCAN_eV": -0.68, "final-state_part_in_r²SCAN_eV": -0.43}, {"from": "free H2O's O bonded to 2 H", "eV": {"r²SCAN": -3.04, "HSE06": -3.08, "PBEsol": -2.98}, "initial-state_part_in_r²SCAN_eV": -0.1, "final-state_part_in_r²SCAN_eV": -2.94}], "in_r²SCAN": {"bader_charge_without_and_with_the_hole_e": [-1.27, -0.78], "species'_gain_of_bader_electrons_with_the_hole": 0.14, "correction_for_the_hole's_images_already_included_eV": 2.21}}, {"line": "C 1s", "atom": "C3", "which_is": "C in C10H11HfO, bonded to H, 2 C and Hf", "atoms_like_it_with_itself": 10, "bond_lengths_ang": {"H": [1.08], "C": [1.41, 1.42], "Hf": [2.52]}, "height_over_the_clean_face's_outermost_heavy_atom_ang": 1.6, "binding_energy_eV": {"r²SCAN": 290.35, "HSE06": 290.44, "PBEsol": 290.39}, "shifts": [{"from": "free HfCp2Cl2's C bonded to H, 2 C and Hf", "eV": {"r²SCAN": -0.19, "HSE06": -0.18, "PBEsol": -0.23}, "initial-state_part_in_r²SCAN_eV": 0.37, "final-state_part_in_r²SCAN_eV": -0.56}], "in_r²SCAN": {"bader_charge_without_and_with_the_hole_e": [-0.19, -1.28], "species'_gain_of_bader_electrons_with_the_hole": 0.09, "range_of_the_like_atoms'_initial-state_shifts_from_this_one_eV": [-0.24, 0.14], "correction_for_the_hole's_images_already_included_eV": 2.25}}, {"line": "O 1s", "atom": "O4", "which_is": "surface O bonded to Si, and to Hf of the species", "atoms_like_it_with_itself": 1, "bond_lengths_ang": {"Si": [1.59], "species Hf": [1.97]}, "height_over_the_clean_face's_outermost_heavy_atom_ang": -0.3, "binding_energy_eV": {"r²SCAN": 536.44, "HSE06": 536.39, "PBEsol": 536.51}, "shifts": [{"from": "the substrate's own line", "eV": {"r²SCAN": -1.53, "HSE06": -1.56, "PBEsol": -1.44}, "initial-state_part_in_r²SCAN_eV": -0.8, "final-state_part_in_r²SCAN_eV": -0.73}], "in_r²SCAN": {"bader_charge_without_and_with_the_hole_e": [-1.47, -0.84], "correction_for_the_hole's_images_already_included_eV": 2.13}}], "agreement_of_the_functionals": {"shifts_whose_sign_they_agree_on": 5, "shifts_whose_sign_they_disagree_on": 0, "their_mean_span": "0.09 eV, or 7% of the shifts' mean size"}, "clean_face's_top_atoms'_binding_energies_in_r²SCAN_eV": ["O bonded to H and Si, 0.3 Å deep: 538.52", "O bonded to 2 Si, 1.3 Å deep: 538.13", "O bonded to 2 Si, 1.9 Å deep: 538.04", "O bonded to 2 Si, 2.9 Å deep: 537.98"], "structure": {"about": "In Å, with z along the outward normal. The atoms with lines are numbered, and the rest of the species and the slab's nearest atoms follow.", "cell_ang": [[12.857, 0.0, 0.0], [-2.052, 12.692, 0.0], [0.0, 0.0, 23.0]], "atoms": ["Hf1 0.00 0.00 0.00", "O2 1.17 1.62 -0.15", "C3 0.65 -2.43 -0.06", "O4 -0.19 -0.22 -1.95", "C -1.67 0.23 1.90", "C -1.32 1.53 1.51", "C -1.80 1.74 0.19", "C -2.45 0.56 -0.23", "C -2.36 -0.39 0.82", "H -1.44 -0.24 2.85", "H -0.75 2.24 2.09", "H -1.62 2.62 -0.41", "H -2.88 0.37 -1.20", "H -2.76 -1.39 0.79", "C 0.26 -2.18 1.26", "C 1.83 -1.68 -0.32", "C 2.15 -0.97 0.85", "C 1.17 -1.26 1.83", "H -0.61 -2.61 1.76", "H 0.14 -3.06 -0.78", "H 2.34 -1.62 -1.27", "H 2.98 -0.29 0.98", "H 1.14 -0.87 2.84", "H 2.07 1.46 -0.46", "Si -0.02 -0.71 -3.45", "H 0.52 2.96 -1.07", "O 3.70 0.52 -1.54", "H -3.60 2.64 -1.29", "O -0.03 3.65 -1.51", "H 3.56 -3.63 -1.28", "O 4.02 -3.22 -2.02", "O -2.79 1.11 -3.58", "H 4.37 -0.08 -1.19", "O -3.89 -1.21 -3.00", "O -0.22 -4.41 -3.00", "O -1.47 -1.10 -4.08", "O -3.58 3.20 -2.08", "O 0.89 -2.06 -3.53", "O 0.68 0.40 -4.40", "Si -2.93 -0.44 -4.05", "O 2.65 1.92 -3.44", "Si 3.97 1.08 -3.05", "Si -3.64 2.48 -3.55", "Si 0.78 -3.60 -3.98", "Si 3.80 -3.85 -3.51", "Si 0.22 4.20 -2.99"]}, "run_times": ["the ground state of a slab in VASP, in PBEsol and then r²SCAN and then HSE06, with its answer to a field (134 atoms): 2,341 s on 16 vCPUs (Intel Xeon).", "a core hole of a slab in VASP, in PBEsol and then r²SCAN and then HSE06, 4 runs (134 atoms): 944 to 1,300 s each on 16 vCPUs (AMD EPYC, Intel Xeon)."]}